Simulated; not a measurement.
{"material": "amorphous SiO₂/largely crystalline HfO₂ with an oxide layer of 50% Ra and 50% Zr, at 10.9×10¹⁴ cations/cm²", "family": "thinner and thicker dipole layers between amorphous silica and largely crystalline hafnia", "design": {"dopant": "Ra", "codopant": "Zr", "share": 50, "cations": 12}, "added_cations_1e14_per_cm2": {"Ra": 5.44, "Zr": 5.44}, "method": "Learned potentials made this structure. NEP89 quenched the two films, and PET-MAD relaxed them, and then, with every mass set to 25 u, melted the middle of the stack at 5000 K, held it at 3200 K for 4.5 ps, cooled it to 1400 K in 9 ps and then to 100 K, and relaxed it. r²SCAN at 500 eV (PAW, Γ point, dipole correction) then relaxed it for up to 12 steps, towards 0.12 eV/Å. Atoms tagged 0 stayed where the potentials put them, and those tagged 2 moved as one body. The undoped stacks' and crystalline oxides' values were calculated beforehand in the DFT code, with the same PAW files. A threshold shift is the vacuum step of a blank, which is the same stack with a layer of HfO₂, less this stack's. The blank's layer has as many cations as this one. What HSE06 adds to the blank is taken from a blank with eight. No cell was tested for whether bonds still join the silica to the hafnia.", "check_against_measurements": "At this dose the method failed its check. With La, Al and Y, mean shifts from the blank were 0.37 V off, where predicting no shift gives 0.29, though the three came out in the measured order. From the stack with no layer, which wasn't the check's zero, they were 0.20 V off. The measured values were interpolated or scaled from other doses, and the other elements and quantities are unchecked at this one. No measured shift was compared for Ra. No measured shift was compared for Zr.", "limits": "There is no silicon channel, gate metal or fixed charge, and the layer was put at the interface by hand. The potentials have no explicit long-range electrostatics. PET-MAD's energies favour large dipoles more than r²SCAN's do, so it probably exaggerates differences between layers. The slab's free faces can set its gap. The melt's height is fixed by an assumed volume for each oxide, which the added thickness mostly repeats.", "note": "This is one small glass. Its step scatters from glass to glass by 0.6 to 1.2 V, depending on the layer, so only the mean of many is a prediction. A state's shares are as the DFT code divides it among the atoms, and another division would give other shares.", "zero_of_the_shifts": "The blank only adds HfO₂ to HfO₂, which should shift nothing, yet its vacuum step lies 0.41 ± 0.05 V from that of the stack with no layer, for an unknown cause. So the zero of these shifts is unsure by about that much, and those from the blank were mostly more negative than the measured ones.", "threshold_shift_of_all_cells_V": {"mean": -0.946, "standard_error": 0.072, "cells": 127, "mean_from_the_stack_with_no_layer": -0.534}, "r2SCAN": {"vacuum_step_hafnia_less_silica_eV": 0.018, "slab_gap_eV": 3.416, "highest_filled_state_shares": {"O": 0.94, "Si": 0.0, "Hf": 0.05, "Zr": 0.0, "Ra": 0.01}, "lowest_empty_state_shares": {"O": 0.58, "Si": 0.39, "Hf": 0.0, "Zr": 0.01, "Ra": 0.02}, "threshold_shift_V": -1.03, "largest_force_left_eV_per_angstrom": 0.052, "dopants": {"Ra": {"effective_coordination_number": 6.46, "oxygen_bond_angstrom": 2.838, "share_of_its_oxygens_on_Si": 0.36, "share_of_its_oxygens_on_Hf": 0.52}, "Zr": {"effective_coordination_number": 5.24, "oxygen_bond_angstrom": 2.075, "share_of_its_oxygens_on_Si": 0.68, "share_of_its_oxygens_on_Hf": 0.16}}, "Si_O_Si_bridges": 38, "oxygens_on_one_Si": 19, "O_O_bonds": 0}, "structure_from_the_learned_potentials": {"cell_angstrom": [10.5, 10.5, 31.0], "elements": "O O Si O O O O O O Si Si O Si Si Si O O O Si O O O Si O O O Si Si O O Si O O O Si O Si O O Si O O O O O Si O Si O Si Si O O Si Si Si O O O O O Si O O O O Si Si O O O O Hf O O Hf Hf O O Hf O O O Hf O O O O O O O O O Hf O O O Hf Hf O O Hf O Hf O O Hf O Hf O Hf O O O Hf O Hf Hf O O O O O Hf Hf O Hf Hf Hf Hf O O O O O O Hf O O O O Hf O O O O O Zr Ra O Zr Ra O O O O Zr Ra O Ra Zr O O O Ra O O O O O Ra O Zr Zr", "tags": "011110111000001011111011111000010110111000100010011000110110111011010101211221211111222112112222112221111222212121111222221121121111112211222222111111111111111111111111111111", "positions_angstrom": [[4.499, 5.243, 7.995], [1.987, 2.492, 9.571], [5.125, 4.147, 11.555], [5.232, 7.418, 13.579], [6.567, 0.467, 12.539], [5.368, 9.921, 7.825], [0.847, 0.895, 14.662], [0.217, 9.894, 8.911], [1.192, 7.791, 9.848], [0.792, 3.009, 8.646], [7.914, 2.068, 6.371], [8.447, 5.785, 8.505], [2.76, 0.124, 5.631], [0.438, 2.083, 5.861], [1.49, 9.367, 9.828], [2.792, 8.955, 5.218], [2.313, 8.378, 14.729], [8.848, 9.756, 10.829], [1.688, 7.34, 13.629], [8.338, 6.976, 10.771], [8.272, 1.793, 11.003], [0.823, 3.657, 5.476], [7.708, 7.019, 9.273], [6.127, 1.01, 9.838], [8.391, 8.388, 8.554], [3.996, 3.713, 10.494], [2.892, 2.615, 10.879], [3.788, 9.513, 8.019], [1.086, 4.467, 7.927], [6.609, 2.054, 5.366], [2.963, 7.455, 6.048], [3.427, 6.406, 10.066], [4.731, 3.863, 5.741], [6.151, 2.908, 11.813], [4.88, 6.003, 9.42], [4.02, 1.155, 5.213], [2.006, 6.721, 10.808], [1.623, 10.035, 11.309], [7.222, 8.757, 14.302], [8.201, 5.135, 7.048], [9.337, 1.757, 5.618], [6.716, 5.608, 6.479], [2.32, 3.044, 12.314], [8.079, 3.522, 7.076], [2.84, 0.066, 7.25], [6.01, 0.874, 8.241], [6.087, 7.116, 9.062], [5.057, 2.26, 5.899], [9.622, 5.495, 6.278], [9.5, 2.788, 11.266], [6.722, 1.478, 11.274], [3.342, 8.028, 7.526], [1.396, 0.926, 5.171], [5.08, 5.308, 6.466], [3.272, 10.289, 11.58], [10.498, 2.24, 14.138], [7.493, 1.018, 7.562], [3.679, 1.216, 10.968], [4.62, 4.47, 13.051], [1.676, 6.366, 6.065], [5.777, 5.312, 10.634], [6.74, 7.191, 14.273], [10.088, 3.053, 9.765], [4.261, 6.503, 5.668], [3.054, 9.624, 9.461], [3.961, 4.836, 15.752], [0.707, 5.04, 6.415], [9.277, 9.38, 9.416], [0.707, 1.94, 7.443], [0.819, 5.693, 11.216], [5.08, 1.998, 7.512], [8.991, 4.161, 11.958], [9.139, 4.79, 24.29], [5.662, 0.054, 22.094], [8.913, 9.046, 18.107], [3.888, 2.204, 25.396], [7.388, 2.204, 25.398], [3.484, 2.167, 15.038], [5.637, 6.153, 25.771], [3.695, 1.491, 18.552], [2.17, 10.293, 22.144], [7.642, 7.974, 20.808], [10.304, 7.651, 20.38], [9.146, 9.234, 20.06], [0.384, 8.927, 24.014], [9.14, 3.348, 25.82], [3.887, 8.926, 24.011], [7.496, 5.154, 20.047], [4.445, 2.648, 20.292], [3.892, 6.204, 23.812], [8.3, 3.059, 18.716], [5.249, 7.507, 21.328], [7.382, 8.925, 24.013], [9.132, 10.039, 24.297], [7.386, 6.206, 23.812], [9.133, 0.904, 25.77], [2.645, 3.316, 18.215], [0.556, 6.353, 21.658], [5.635, 10.042, 24.3], [7.392, 3.676, 24.004], [2.137, 3.346, 25.814], [0.56, 1.09, 21.572], [7.103, 2.838, 21.091], [6.334, 3.282, 19.3], [9.074, 5.278, 22.113], [0.388, 6.207, 23.811], [5.64, 4.792, 24.289], [5.636, 0.908, 25.776], [0.384, 7.449, 25.4], [9.334, 2.272, 21.962], [3.886, 7.45, 25.4], [2.312, 1.337, 19.982], [9.132, 8.594, 25.825], [5.564, 5.074, 22.178], [9.134, 3.754, 20.58], [2.263, 7.435, 21.483], [7.153, 6.232, 21.693], [0.386, 2.203, 25.394], [2.135, 6.15, 25.767], [3.89, 3.674, 24.002], [2.136, 0.904, 25.767], [0.384, 0.956, 23.811], [9.201, 10.219, 22.097], [7.609, 1.078, 21.796], [7.382, 7.45, 25.401], [9.021, 2.133, 14.794], [2.094, 3.592, 20.408], [2.135, 10.038, 24.295], [5.888, 9.138, 20.332], [3.806, 6.17, 21.696], [3.368, 5.31, 19.868], [0.42, 4.981, 20.199], [2.136, 4.941, 22.152], [0.823, 3.554, 14.579], [3.893, 0.956, 23.813], [2.135, 8.593, 25.823], [3.706, 1.04, 21.634], [3.388, 6.929, 17.235], [7.383, 0.956, 23.814], [0.388, 3.676, 24.0], [5.633, 8.597, 25.829], [2.139, 4.79, 24.289], [9.136, 6.152, 25.769], [5.638, 3.35, 25.815], [5.93, 8.462, 18.502], [0.071, 7.312, 13.407], [10.345, 2.042, 12.471], [2.815, 3.828, 14.105], [9.427, 9.864, 13.255], [2.389, 7.531, 12.173], [5.316, 9.511, 13.314], [10.408, 1.684, 17.649], [4.3, 10.373, 19.836], [7.848, 6.212, 13.612], [4.683, 9.747, 15.25], [0.286, 2.627, 20.042], [9.454, 6.052, 12.111], [6.72, 3.613, 14.732], [3.378, 0.025, 13.194], [7.808, 6.656, 17.905], [2.845, 0.292, 15.16], [0.165, 10.487, 19.87], [6.173, 6.581, 15.684], [5.67, 4.768, 18.094], [6.767, 10.241, 16.943], [2.35, 5.962, 14.218], [2.702, 0.328, 17.214], [4.509, 9.252, 11.492], [7.421, 0.054, 20.032], [2.165, 2.419, 22.08], [2.136, 8.662, 19.109], [5.587, 1.941, 17.933], [3.944, 6.863, 15.334], [3.766, 5.013, 17.856]]}, "structure_after_r2SCAN": {"cell_angstrom": [10.5, 10.5, 31.0], "elements": "O O Si O O O O O O Si Si O Si Si Si O O O Si O O O Si O O O Si Si O O Si O O O Si O Si O O Si O O O O O Si O Si O Si Si O O Si Si Si O O O O O Si O O O O Si Si O O O O Hf O O Hf Hf O O Hf O O O Hf O O O O O O O O O Hf O O O Hf Hf O O Hf O Hf O O Hf O Hf O Hf O O O Hf O Hf Hf O O O O O Hf Hf O Hf Hf Hf Hf O O O O O O Hf O O O O Hf O O O O O Zr Ra O Zr Ra O O O O Zr Ra O Ra Zr O O O Ra O O O O O Ra O Zr Zr", "tags": "011110111000001011111011111000010110111000100010011000110110111011010101211221211111222112112222112221111222212121111222221121121111112211222222111111111111111111111111111111", "positions_angstrom": [[4.499, 5.243, 7.995], [2.051, 2.547, 9.504], [5.246, 4.072, 11.511], [5.338, 7.31, 13.422], [6.644, 0.398, 12.479], [5.368, 9.921, 7.825], [1.047, 0.824, 14.606], [0.234, 9.818, 8.89], [1.22, 7.707, 9.811], [0.792, 3.009, 8.646], [7.914, 2.068, 6.371], [8.447, 5.785, 8.505], [2.76, 0.124, 5.631], [0.438, 2.083, 5.861], [1.484, 9.286, 9.828], [2.792, 8.955, 5.218], [2.429, 8.299, 14.646], [8.9, 9.662, 10.832], [1.749, 7.253, 13.593], [8.354, 6.938, 10.769], [8.388, 1.69, 10.98], [0.823, 3.657, 5.476], [7.706, 7.005, 9.292], [6.178, 1.007, 9.825], [8.369, 8.367, 8.54], [4.166, 3.583, 10.418], [2.979, 2.573, 10.802], [3.788, 9.513, 8.019], [1.086, 4.467, 7.927], [6.609, 2.054, 5.366], [2.963, 7.455, 6.048], [3.452, 6.323, 10.055], [4.731, 3.863, 5.741], [6.301, 2.873, 11.791], [4.913, 5.97, 9.428], [4.02, 1.155, 5.213], [2.026, 6.637, 10.783], [1.648, 9.941, 11.303], [7.334, 8.64, 14.144], [8.201, 5.135, 7.048], [9.337, 1.757, 5.618], [6.716, 5.608, 6.479], [2.419, 3.027, 12.228], [8.079, 3.522, 7.076], [2.84, 0.066, 7.25], [6.01, 0.874, 8.241], [6.086, 7.107, 9.056], [5.057, 2.26, 5.899], [9.622, 5.495, 6.278], [9.581, 2.719, 11.282], [6.833, 1.433, 11.258], [3.342, 8.028, 7.526], [1.396, 0.926, 5.171], [5.08, 5.308, 6.466], [3.327, 10.201, 11.486], [10.631, 2.141, 14.134], [7.493, 1.018, 7.562], [3.674, 1.131, 10.846], [4.706, 4.425, 12.977], [1.676, 6.366, 6.065], [5.85, 5.268, 10.59], [6.823, 7.09, 14.15], [10.12, 3.008, 9.76], [4.261, 6.503, 5.668], [3.039, 9.582, 9.441], [4.116, 4.775, 15.612], [0.707, 5.04, 6.415], [9.287, 9.327, 9.403], [0.707, 1.94, 7.443], [0.854, 5.606, 11.178], [5.08, 1.998, 7.512], [9.057, 4.09, 11.938], [9.434, 4.715, 24.114], [5.962, -0.047, 21.929], [9.273, 9.022, 17.89], [4.182, 2.128, 25.219], [7.682, 2.129, 25.221], [3.734, 2.124, 14.892], [5.931, 6.077, 25.594], [4.006, 1.41, 18.384], [2.473, 10.207, 21.964], [7.937, 7.865, 20.582], [10.61, 7.563, 20.2], [9.439, 9.132, 19.852], [0.678, 8.851, 23.838], [9.435, 3.272, 25.643], [4.182, 8.85, 23.834], [7.744, 5.049, 19.872], [4.769, 2.547, 20.101], [4.186, 6.129, 23.635], [8.618, 2.966, 18.581], [5.544, 7.41, 21.115], [7.676, 8.849, 23.836], [9.427, 9.963, 24.121], [7.68, 6.13, 23.635], [9.428, 0.829, 25.593], [2.952, 3.235, 18.07], [0.845, 6.266, 21.479], [5.93, 9.967, 24.124], [7.687, 3.6, 23.827], [2.431, 3.27, 25.637], [0.856, 1.002, 21.4], [7.397, 2.732, 20.918], [6.651, 3.187, 19.116], [9.36, 5.191, 21.932], [0.682, 6.131, 23.634], [5.935, 4.717, 24.112], [5.931, 0.832, 25.6], [0.679, 7.374, 25.224], [9.616, 2.17, 21.796], [4.181, 7.375, 25.224], [2.614, 1.254, 19.81], [9.426, 8.518, 25.648], [5.859, 4.992, 22.014], [9.425, 3.647, 20.414], [2.553, 7.339, 21.359], [7.438, 6.143, 21.499], [0.68, 2.127, 25.217], [2.43, 6.075, 25.59], [4.184, 3.599, 23.825], [2.43, 0.828, 25.59], [0.678, 0.88, 23.634], [9.478, 10.119, 21.932], [7.896, 0.97, 21.617], [7.677, 7.374, 25.225], [9.176, 1.946, 14.812], [2.384, 3.498, 20.238], [2.43, 9.962, 24.118], [6.188, 9.045, 20.115], [4.098, 6.097, 21.532], [3.674, 5.235, 19.714], [0.725, 4.892, 20.031], [2.435, 4.849, 21.982], [0.96, 3.455, 14.571], [4.188, 0.88, 23.636], [2.43, 8.518, 25.646], [4.008, 0.944, 21.452], [3.584, 6.849, 17.125], [7.678, 0.88, 23.637], [0.682, 3.6, 23.823], [5.927, 8.521, 25.652], [2.434, 4.714, 24.112], [9.431, 6.077, 25.592], [5.933, 3.274, 25.638], [6.221, 8.389, 18.309], [0.133, 7.221, 13.401], [10.46, 1.989, 12.458], [2.923, 3.774, 14.037], [9.556, 9.836, 13.259], [2.43, 7.457, 12.127], [5.424, 9.403, 13.177], [10.733, 1.467, 17.547], [4.609, 10.302, 19.659], [7.918, 6.072, 13.54], [4.84, 9.664, 15.113], [0.589, 2.537, 19.906], [9.483, 5.977, 12.106], [6.59, 3.522, 14.887], [3.503, -0.058, 13.083], [8.056, 6.557, 17.739], [3.047, 0.258, 15.059], [0.452, 10.394, 19.738], [6.269, 6.534, 15.576], [5.958, 4.648, 17.858], [7.122, 10.162, 16.728], [2.418, 5.88, 14.171], [2.913, 0.285, 17.086], [4.572, 9.169, 11.359], [7.719, -0.042, 19.844], [2.482, 2.331, 21.912], [2.449, 8.63, 19.037], [5.891, 1.861, 17.708], [4.061, 6.818, 15.23], [4.04, 4.944, 17.727]]}, "run_times": ["melt and quench of 2 cells with the learned potential PET-MAD, 64 runs (174 atoms): 2,303 to 6,166 s each on 4 vCPUs (AMD EPYC, Intel Xeon).", "r²SCAN relaxation, 127 runs (174 atoms): 258 to 2,136 s each on 16 vCPUs (AMD EPYC, Intel Xeon).", "HSE06 single point, 4 runs (174 atoms): 678 to 1,135 s each on 16 vCPUs (AMD EPYC)."]}